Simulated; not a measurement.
{"material": "amorphous Si₀.₉Sc₀.₁O₁.₉₅ on Si", "family": "amorphous insulators on silicon, germanium and other cubic channels", "design": {"channel": "Si", "host": "Si", "guest": "Sc", "share": 0.1, "nitrogen": 0}, "what": "band alignment of amorphous Si₀.₉Sc₀.₁O₁.₉₅ and Si(001), as the mean of 10 stacks", "method": "A stack is periodic, with two abrupt interfaces on Si(001), and has no native oxide, interlayer, hydrogen or fixed charge. The insulator has just enough extra anions to take the electrons of the faces' cut bonds. The insulator was melted and quenched between the faces by the learned potential PET-MAD, with every mass set to 25 u, under restraints that keep the channel whole, its back bonds free of anions, the anions apart and the film unpolarised. Then r²SCAN relaxed it for up to about eight steps at one k-point, with the channel's inner planes held, and lined up the two sides by the potentials at their atoms. The insulator's edges are medians over 6 cells of the glass alone, which PET-MAD quenched and r²SCAN relaxed. They are from PBE0 with 1/ε∞ of exact exchange, in one snapshot of PET-MAD's zero-point and 300 K vibrations. The channel's edges are HSE06's at r²SCAN's lattice, with the valence edge raised as spin–orbit coupling raises r²SCAN's. The code is our DFT code, but for the channel's lattice and spin–orbit shift and the glass's ε∞, which are VASP's. The optical permittivity is from r²SCAN in VASP.", "check_against_measurements": {"summary": "This method failed its check, against internal photoemission from one group on 12 channels and photoemission from seven groups on silicon. Between channels, a change in the insulator's conduction edge over the channel's valence edge was 0.68 eV off (root mean square), where 0.5 was allowed and predicting no change gives 0.70. A change of insulator was 0.69 eV off for electrons, against 0.64, and 0.87 for holes, against 0.92. Without silica, both were about twice as far off as predicting no change. Against internal photoemission, the conduction edges of insulators other than silica lay 0.5 eV too low on silicon, on average, and 0.5 eV too high on germanium. Barriers for holes were 0.7 eV too high on average, and Al₂O₃'s and HfO₂'s on silicon 0.9 to 2.3 eV too high. Nine of the alloy channels weren't compared, SiGe among them. The channel's gap, which the barrier for electrons subtracts, is unchecked, as are the density, the permittivity and the bonds.", "properties": {}}, "caveats": ["The potential feels no long-range field, and it sets where the ions near the interface end up, and so the interface's dipole. Melting eight pairs again in r²SCAN moved their mean barriers by up to 0.7 eV, and the standard errors leave that out.", "A stack has a gap if r²SCAN gives it over 0.3 eV at its one k-point. The others are averaged in, and the mean is unsound if they are the majority.", "By our own rule, a cell is partly crystallised if its cations' strongest Bragg peak is over half a perfect crystal's. Glassy ones have 0.15 to 0.4 of it, and some lie between.", "The hybrid's gaps of these glasses can miss those of real films by about 2 eV either way. Silica's is 9.9 eV against a measured 8.9 (Afanas'ev and Stesmans, 2000)."], "against_photoemission": "This very pair wasn't compared. In the check's SiO₂ on Si, the insulator's conduction edge over the channel's valence edge is 0.11 eV below the median of 3 series of measurements (whose values span 0.2 eV), and the barrier for holes is 1.13 eV above the median of 5 series of measurements (whose values span 0.5 eV). This design may miss by another amount.", "percent_of_stacks_with_a_gap": 90.0, "channel_gap_ev": 1.117, "values": {"electron_barrier_ev": 2.849, "hole_barrier_ev": 5.161, "insulator_gap_ev": 9.126, "density_g_cm3": 2.341, "optical_permittivity": 2.259}, "standard_errors_of_sampling": {"electron_barrier_ev": 0.317, "hole_barrier_ev": 0.216, "insulator_gap_ev": 0.212, "density_g_cm3": 0.038, "optical_permittivity": 0.028}, "standard_deviation_between_stacks_ev": 0.627, "with_the_glass_edges_from": {"r2scan": {"electron_barrier_ev": 1.757, "hole_barrier_ev": 2.891}, "hse06": {"electron_barrier_ev": 2.199, "hole_barrier_ev": 3.734}, "dielectric_dependent_pbe0_at_rest": {"electron_barrier_ev": 3.087, "hole_barrier_ev": 5.481}}, "partly_crystallised_but_counted_with_the_rest": {"stacks": "0 of 10", "cells_of_the_glass": "0 of 6"}, "definitions": "The barrier for holes is the channel's valence edge less the insulator's, and that for electrons is the insulator's conduction edge less the channel's. By our own rule, the glass's valence edge passes over one filled level for every 20 anions, which in oxides usually puts it 0.2 to 0.7 eV under the highest, and with nitrogen can put it further. Its conduction edge passes over up to as many empty levels that are spread over fewer than ten atoms.", "run_times": ["r²SCAN and HSE06 on the channel's crystal in our DFT code (8 atoms): 26 s on 16 vCPUs (Intel Xeon).", "melt, quench and vibrations of the glass with PET-MAD, 6 runs (115 atoms): 929 to 3,135 s each on 4 vCPUs (AMD EPYC, Intel Xeon).", "r²SCAN relaxation of the glass in our DFT code, 6 runs (115 atoms): 183 to 496 s each on 16 vCPUs (AMD EPYC, Intel Xeon).", "levels of the glass in our DFT code, once with HSE06 and twice with dielectric-dependent PBE0, 6 runs (115 atoms): 244 to 432 s each on 16 vCPUs (AMD EPYC, Intel Xeon).", "melt and quench of the insulator on the channel with PET-MAD, 10 runs (231 atoms): 555 to 1,466 s each on 16 vCPUs (AMD EPYC, Intel Xeon).", "r²SCAN relaxation of the stack in our DFT code, 10 runs (231 atoms): 99 to 175 s each on 16 vCPUs (AMD EPYC, Intel Xeon)."]}